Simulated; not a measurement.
{"formula": "K2PuO2Cl4", "space_group": "C2/m", "property": "relaxed structure and formation energy", "method": {"name": "r²SCAN+rVV10", "program": "dft", "known_error": "On compounds of Pa to Cm in our tests, with or without rVV10, it missed over 50 measured formation enthalpies by 0.07 to 0.08 eV per atom and 147 volumes by 2.2% on average."}, "notes": ["The values with spin–orbit coupling rest on a further run, with no atom moved and the spins started along c. All the others leave it out. With Pa to Cm we haven't tested the coupling's effect on the formation energy against measurement, and it can differ much between functionals and between programs.", "The hull is built from a list of measured and predicted phases of these elements, in the same method. Most of those were relaxed by a learned potential and then loosely by DFT, which in a few left the potential's cell as it was.", "In our tests the cohesive energies of Th to Cm missed by up to 1 eV per atom.", "The density takes Pu's mass number as 244.", "Our list of phases has no other structure of this formula, so none was compared.", "A partly filled 5f shell has several states in r²SCAN, and a calculation can end in one that is up to 0.1 eV per atom above the lowest, with another gap and another ranking of the magnetic orders.", "The moments on plutonium are the spins alone, without the orbital moment, which opposes the spin and is usually as large or larger. The real moments on plutonium, and their order, may be quite different, or they may vanish.", "Plutonium has no stable isotope, so this crystal is radioactive.", "r²SCAN+rVV10 can choose the wrong magnetic order, or give one to a crystal that really has none."], "caution": "Some of these results are doubtful; see the notes after them.", "values": {"formation_energy_eV_per_atom": -2.322, "energy_above_hull_meV_per_atom": 0, "cohesive_energy_eV_per_atom": 4.16, "band_gap_eV": 1.23, "gap_is_direct": false, "least_direct_gap_eV": 1.36, "density_g_per_cm3": 3.8, "volume_Å3_per_atom": 24.07, "magnetic_order": "ferromagnetic", "kind_of_order_is_decided_in_this_method": false, "net_moment_μB_per_formula_unit": 2.0, "formation_energy_with_spin_orbit_eV_per_atom": -2.354, "band_gap_with_spin_orbit_eV": 1.24, "dimensions_of_bonding": 3, "is_polar": false, "nearest_neighbours_Å": {"Pu–O": 1.74, "Pu–Cl": 2.67, "K–Cl": 3.18}, "neighbours": {"K": "8 Cl at 3.18 to 3.48 Å and 1 O at 3.41 Å [2 more O at 3.75 Å]", "Pu": "2 O at 1.74 Å (180° apart) and 4 Cl at 2.67 Å [PuO₂Cl₄ octahedron, uneven bonds, angles 86 to 94°]", "O": "1 Pu at 1.74 Å and 1 K at 3.41 Å", "Cl": "1 Pu at 2.67 Å and 4 K at 3.18 to 3.48 Å"}, "lowest_mixture_of_other_formulas": [{"formula": "KCl3", "space_group": "Pnma", "share_of_atoms": 0.444, "formation_energy_eV_per_atom": -1.281, "structure_is_from": "our own calculations"}, {"formula": "PuO2", "space_group": "Fm-3m", "share_of_atoms": 0.333, "formation_energy_eV_per_atom": -3.627, "structure_is_from": "the Materials Project"}, {"formula": "KCl", "space_group": "Fm-3m", "share_of_atoms": 0.222, "formation_energy_eV_per_atom": -2.288, "structure_is_from": "the Materials Project"}], "energy_above_that_mixture_meV_per_atom": -35}, "structure": {"cell": {"a": 11.076, "b": 7.435, "c": 5.277, "beta": 85.48}, "sites": [["K", "4i", 0.3437, 0, 0.2852], ["Pu", "2a", 0, 0, 0], ["O", "4i", 0.1183, 0, 0.7633], ["Cl", "8j", 0.115, 0.2621, 0.2282]], "relaxed_in": "r²SCAN+rVV10", "before_relaxation": {"source": "a calculated one, made by putting other elements into a structure from the Materials Project or the Crystallography Open Database and relaxing it with the learned potential PET-OMat", "space_group": "C2/m", "cell": {"a": 11.697, "b": 7.406, "c": 5.576, "beta": 92.24}, "sites": [["K", "4i", 0.3465, 0, 0.2583], ["Pu", "2a", 0, 0, 0], ["O", "4i", 0.1076, 0, 0.7848], ["Cl", "8j", 0.1155, 0.2597, 0.236]]}}, "notes_on_the_results": {"notes": ["DFT reaches this structure both by itself and after a learned potential has taken the relaxation's first steps. No distortion of lower symmetry was looked for, except any that an order of spins or orbitals brings, so the crystal may be unstable against one.", "The formation energy is relative to bcc K, distorted δ-Pu (not its usual form, antiferromagnetic in r²SCAN+rVV10, unlike the real metal), O₂ molecules and Cl₂ molecules.", "The magnetic order is undecided, since the lowest states are too close to rank with confidence.", "The gap depends on the order: in r²SCAN+rVV10 and on the same k-points, another state, with opposed spins and no net moment, has a gap that is 0.06 eV wider.", "The band gap is indirect, from the zone-boundary point k = (0, 0, 0.5) to the zone-boundary point k = (0.5, 0.5, 0). Both edges of the gap belong to the majority spin. The least direct gap within one spin lies at the zone-boundary point k = (0, 0, 0.5). r²SCAN puts the filled 5f levels of plutonium too high and the empty ones too low, so the real gap may be much wider than r²SCAN's, as it was by 1.5 to 2 eV in our tests of three dioxides. Here k is in the reciprocal axes of the conventional cell."]}, "run_times": {"relaxation_and_ground_state": ["The learned potential PET-OMat, first guess at the structure, which DFT may not use (9 atoms): 9 s on 4 vCPUs (Intel Xeon).", "r²SCAN+rVV10 single point, 8 runs (9 atoms): from 9 s (50 k-points, light settings) to 48 s (36 k-points, spin-polarised) on 4 vCPUs (Intel Xeon), summing to 3.4 min.", "r²SCAN+rVV10 single point, 32 runs (spin-polarised): from 9 s (18 atoms, 24 k-points, light settings) to 76 s (36 atoms, 48 k-points) on 16 vCPUs, summing to 16 min.", "r²SCAN+rVV10 relaxation, 7 runs (spin-polarised): from 22 s (9 atoms, 30 k-points, 2 steps) to 8.1 min (18 atoms, 24 k-points, 9 steps) on 16 vCPUs, summing to 15 min.", "r²SCAN+rVV10 relaxation, with its SCF unconverged (18 atoms, 24 k-points, spin-polarised): 2.3 min on 16 vCPUs (Intel Xeon).", "r²SCAN+rVV10 single point with band energies, 3 runs (9 atoms, 192 k-points, spin-polarised): from 33 s (bands at 26 k-points) to 36 s (bands at 32 k-points) on 16 vCPUs (Intel Xeon), summing to 1.7 min.", "r²SCAN+rVV10 single point with band energies (9 atoms, 30 k-points, bands at 17 k-points, spin-polarised): 47 s on 4 vCPUs (Intel Xeon).", "r²SCAN+rVV10+SOC single point with band energies (9 atoms, 30 k-points, bands at 17 k-points): 48 s on 16 vCPUs (Intel Xeon).", "Together these used 10 vCPU-hours."]}}